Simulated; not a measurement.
{"formula": "Ni6PdO8", "space_group": "Fm-3m", "property": "a calculation that gave no result", "of": {"calculation": "magnetocrystalline anisotropy", "settings": {"functional": "r2SCAN", "self-consistent": false}}, "method": {"name": "magnetocrystalline anisotropy, for the crystal as relaxed in r²SCAN+U (U = 2.4 eV on Ni)", "program": "dft"}, "notes": ["The remaining notes are on the crystal's structure and ground state.", "In our tests on oxides of divalent Mn or Ni, the gap in r²SCAN with a U was mostly too narrow, by up to 1.8 eV.", "r²SCAN+U can choose the wrong magnetic order, or give one to a crystal that really has none."], "structure": {"cell": {"a": 8.391}, "sites": [["Ni", "24d", 0, 0.25, 0.25], ["Pd", "4a", 0, 0, 0], ["O", "8c", 0.25, 0.25, 0.25], ["O", "24e", 0.2373, 0, 0]], "relaxed_in": "r²SCAN+U (U = 2.4 eV on Ni)", "starting_structure": "a calculated one from the Open Quantum Materials Database"}, "ground_state": {"method": "r²SCAN+U", "program": "dft", "energy_above_hull_meV_per_atom": 1, "magnetic_order": "antiferromagnetic"}, "notes_on_the_results": {"notes": ["The anisotropy is not settled, since the spins' response to spin–orbit coupling comes out unstable. An unstable response may be the method's fault, or the calculated collinear order may be no minimum."]}, "run_times": {"this_calculation": ["r²SCAN single point with force-theorem magnetic anisotropy, stopped by an error, 3 runs (15 atoms, 4×4×4 k-mesh, spin-polarised): 18 to 26 s each on 16 vCPUs (AMD EPYC), summing to 64 s."]}}